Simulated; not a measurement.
{"formula": "Rb4TiO4", "space_group": "P-1", "property": "orbital make-up of the electronic states", "method": {"name": "r²SCAN, with Löwdin's projections of the states", "program": "our DFT code", "known_error": "In our tests on 61 crystals, our DFT code and VASP agreed within 0.05 eV on a centre and 1 point on a share nine times in ten, but another choice of orbitals often changes a share by 10 to 60% of itself, and typically moves a centre by 0.1 eV, or by 0.3 for an early metal's d and 0.7 for a metal's p."}, "notes": ["Our DFT code projects the states on free atoms' orbitals, made orthogonal by Löwdin's method, and our own script averages over energy, so counts and shares are approximate.", "A shell's centre is the mean energy of the middle 80% of its filled states, over all its element's atoms, and its marks are the means around their 10% and 90% points. Its count includes its share of the bonds, so a formally empty shell has one too.", "What a shell has below the lowest energy that is counted, as in the 2s bands of N, O and F, is left out, so its count can be short.", "Energies are from the valence-band top, and states are counted down to −12 eV, or −17 for Rb 4p. A shell may have gaps between its marks, so its centre is a mean and needn't be a level. Weight in a distant band can pull a mark far out, and the centre too.", "The shares of the highest filled and the lowest empty state are means over any states that are degenerate with them. Those within 0.3 eV can differ, since a flatter band nearby can outweigh that state.", "These states are calculated without spin–orbit coupling, which would split Rb 4p.", "The remaining notes are on the crystal's structure and ground state.", "In a wide-gap oxide of Ti, V, Nb, Ta, Mo or W, the gap in r²SCAN is typically 0 to 15% below the measured edge of absorption, by our tests."], "caution": "Some of these results are doubtful; see the notes after them.", "structure": {"cell": {"a": 6.692, "b": 6.737, "c": 9.86, "alpha": 72.07, "beta": 79.43, "gamma": 66.09}, "sites": [["Rb", "2i", 0.2165, 0.4647, 0.1251], ["Rb", "2i", 0.2439, 0.2675, 0.5353], ["Rb", "2i", 0.2491, 0.9116, 0.3437], ["Rb", "2i", 0.2792, 0.007, 0.9395], ["Ti", "2i", 0.2662, 0.6571, 0.7477], ["O", "2i", 0.0522, 0.7911, 0.8722], ["O", "2i", 0.1207, 0.6685, 0.6035], ["O", "2i", 0.431, 0.3682, 0.8419], ["O", "2i", 0.4419, 0.8224, 0.6865]], "relaxed_in": "r²SCAN", "starting_structure": "a calculated one from the Materials Project"}, "values": {"filled_shells": {"Rb 4p": {"electrons_per_atom": 6.0, "centre_eV": -10.0, "lower_mark_eV": -10.5, "upper_mark_eV": -9.6}, "Ti 3d": {"electrons_per_atom": 2.2, "centre_eV": -1.63, "lower_mark_eV": -1.8, "upper_mark_eV": -1.5}, "O 2p": {"electrons_per_atom": 5.2, "centre_eV": -1.04, "lower_mark_eV": -1.7, "upper_mark_eV": -0.2}}, "shares_within_0.3_eV_of_the_valence_band_top_percent": {"O 2p": 96, "the rest": 4}, "shares_within_0.3_eV_of_the_conduction_band_bottom_percent": {"O 2p": 2, "Ti 3d": 1, "the rest": 97}, "shares_of_the_highest_filled_state_percent": {"O 2p": 97, "the rest": 3}, "shares_of_the_lowest_empty_state_percent": {"O 2p": 1, "the rest": 98}}, "ground_state": {"method": "r²SCAN", "program": "our DFT code", "energy_above_hull_meV_per_atom": 0, "magnetic_order": "none"}, "notes_on_the_results": {"notes": ["The highest energy at which Rb 4p holds most of the states is −9.46 eV, and the next band begins 7.55 eV above that.", "The rest of the states lies in shells that aren't named, such as most elements' outer s, or in no orbital, as between the atoms. At the conduction-band bottom it is so large that the named shells are a poor description. Most metals' empty p shells aren't projected on, so their neighbours' counts and shares take in part of that weight."]}, "run_times": {"this_property": ["Our DFT code, r²SCAN single point with density of states (18 atoms, 60 k-points, 540-point k-mesh for the density of states): 78 s on 16 vCPUs (Intel Xeon)."]}}